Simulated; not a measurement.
{"formula": "VPd3Au2", "space_group": "Cmmm", "property": "relaxed structure and formation energy", "method": {"name": "r²SCAN", "program": "dft", "known_error": "On magnetic metals in our tests, it missed measured formation enthalpies by 0.08 eV per atom and volumes by 2% on average. Its competing phases and elements may have used any of our builds. Put on one zero, their energies agreed within 0.13 meV per atom in nine of ten, but about one magnetic run in fifty ended in another state."}, "notes": ["A learned potential took the relaxation's first steps, and DFT finished it. No distortion of lower symmetry was looked for, except any that an order of spins or orbitals brings, so the crystal may be unstable against one.", "The values with spin–orbit coupling rest on a further run, with no atom moved and the spins started along c. All the others leave it out.", "The hull is built from a list of measured and predicted phases of these elements, in the same method. Most of those were relaxed by a learned potential and then loosely by DFT, which in a few left the potential's cell as it was.", "In our tests the cohesive energies of 22 transition metals missed by 0.4 eV per atom on average, and a compound carries its elements' errors in proportion.", "The states at the Fermi level are averaged over about 0.1 eV.", "A label such as Pd1 counts that element's sites, in the structure's order.", "The formation energy is relative to bcc V, fcc Pd (ferromagnetic in r²SCAN, unlike the real metal; the moments lower that metal by about 10 meV per Pd atom) and fcc Au.", "Our list of phases has no other structure of this formula, so none was compared.", "A non-collinear magnetic order, of which none was calculated, may be lower.", "r²SCAN can give a metal moments that are too large, or that the real one lacks, and can choose the wrong order."], "structure": {"cell": {"a": 3.994, "b": 12.037, "c": 7.788}, "sites": [["V", "4i", 0, 0.1661, 0], ["Pd", "4k", 0, 0, 0.2424], ["Pd", "8n", 0, 0.3301, 0.2309], ["Au", "2b", 0.5, 0, 0], ["Au", "2c", 0.5, 0, 0.5], ["Au", "4j", 0, 0.1682, 0.5]], "relaxed_in": "r²SCAN", "before_relaxation": {"source": "a calculated one from the Alexandria database", "space_group": "Cmmm", "cell": {"a": 4.013, "b": 12.147, "c": 7.853}, "sites": [["V", "4i", 0, 0.1672, 0], ["Pd", "4k", 0, 0, 0.2407], ["Pd", "8n", 0, 0.3297, 0.2288], ["Au", "2b", 0.5, 0, 0], ["Au", "2c", 0.5, 0, 0.5], ["Au", "4j", 0, 0.168, 0.5]]}}, "values": {"formation_energy_eV_per_atom": -0.214, "energy_above_hull_meV_per_atom": 0, "cohesive_energy_eV_per_atom": 4.18, "band_gap_eV": 0.0, "states_at_fermi_level_per_eV_per_atom": 0.53, "unenhanced_sommerfeld_coefficient_mJ_per_K2_per_mol_of_atoms": 1.25, "density_g_per_cm3": 13.56, "volume_Å3_per_atom": 15.6, "magnetic_order": "antiferromagnetic", "kind_of_order_is_decided_in_this_method": true, "net_moment_μB_per_formula_unit": 0.0, "formation_energy_with_spin_orbit_eV_per_atom": -0.221, "band_gap_with_spin_orbit_eV": 0.0, "states_at_fermi_level_with_spin_orbit_per_eV_per_atom": 0.54, "dimensions_of_bonding": 3, "is_polar": false, "nearest_neighbours_Å": {"V–Pd": 2.67, "Pd–Au": 2.72, "Au–Au": 2.81}, "neighbours": {"V": "8 Pd (2 at 2.67, 4 at 2.69 and 2 at 2.75 Å), 2 Au at 2.83 Å and 2 V at 2.84 Å [cuboctahedron]", "Pd1": "6 Au (2 at 2.75, 2 at 2.83 and 2 at 2.85 Å), 2 V at 2.75 Å and 4 Pd at 2.86 Å [cuboctahedron]", "Pd2": "3 V (1 at 2.67 and 2 at 2.69 Å), 5 Au at 2.72 to 2.93 Å and 4 Pd (2 at 2.78 and 2 at 2.86 Å) [cuboctahedron]", "Au1": "8 Pd (4 at 2.72 and 4 at 2.75 Å) and 4 V at 2.83 Å [cuboctahedron]", "Au2": "8 Pd (4 at 2.83 and 4 at 2.93 Å) and 4 Au at 2.84 Å [cuboctahedron]", "Au3": "4 Au (2 at 2.81 and 2 at 2.84 Å) and 8 Pd (2 at 2.85, 2 at 2.86 and 4 at 2.90 Å) [cuboctahedron]"}, "lowest_mixture_of_other_formulas": [{"formula": "VPd2", "space_group": "Immm", "share_of_atoms": 0.441, "formation_energy_eV_per_atom": -0.314, "structure_is_from": "the Materials Project"}, {"formula": "Pd3Au8", "space_group": "C2/m", "share_of_atoms": 0.324, "formation_energy_eV_per_atom": -0.099, "structure_is_from": "Alexandria"}, {"formula": "VPd6Au5", "space_group": "Immm", "share_of_atoms": 0.235, "formation_energy_eV_per_atom": -0.175, "structure_is_by_analogy": true}], "energy_above_that_mixture_meV_per_atom": -3}, "notes_on_the_results": {"notes": ["The relaxed crystal is itself among the listed phases, one from Alexandria."]}, "run_times": {"relaxation_and_ground_state": ["The learned potential PET-OMat, first guess at the structure, which DFT may not use (12 atoms): 12 s on 4 vCPUs (AMD EPYC).", "r²SCAN single point, 2 runs (12 atoms): 9 s (48 k-points, spin-polarised) and 17 s (240 k-points, light settings) on 4 vCPUs (AMD EPYC).", "r²SCAN single point, 18 runs (spin-polarised): from 14 s (12 atoms, 240 k-points, light settings) to 89 s (24 atoms, 270 k-points) on 16 vCPUs (AMD EPYC), summing to 9.7 min.", "r²SCAN relaxation, 4 runs (spin-polarised, 5 steps): from 19 s (12 atoms, 216 k-points) to 1.7 min (24 atoms, 270 k-points) on 16 vCPUs (AMD EPYC), summing to 3.9 min.", "r²SCAN single point with band energies (24 atoms, 270 k-points, bands at 188 k-points, spin-polarised): 3.0 min on 16 vCPUs (AMD EPYC).", "r²SCAN single point with density of states (24 atoms, 48 k-points, 384-point k-mesh for the density of states, spin-polarised): 63 s on 16 vCPUs (AMD EPYC).", "r²SCAN+SOC single point with density of states (24 atoms, 48 k-points, 384-point k-mesh for the density of states): 4.6 min on 16 vCPUs (AMD EPYC).", "Together these used 6.0 vCPU-hours."]}}